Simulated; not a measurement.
{"formula": "YNiSi3", "space_group": "Cmmm", "property": "relaxed structure and ground state", "method": {"name": "vdW-DF3-opt2", "program": "VASP 6.6.1", "in_general": "The crystal is relaxed with density functional theory in VASP, a plane-wave PAW code, using vdW-DF3-opt2, a nonlocal van der Waals functional, with spin. DFT starts from a learned potential's guess (PET-MAD or PET-OMat) where that lies near the starting structure, and from the starting structure too where the guess goes far. A few collinear magnetic orders are tried wherever a moment survives, and the relaxation keeps the starting symmetry unless such an order lowers it. All this is at 0 K, for perfectly ordered crystals, without zero-point energy, spin–orbit coupling or a Hubbard U. VASP gives the energies, forces and stresses, and our own optimiser moves the atoms and the cell, with the stress corrected for the finite cutoff."}, "values": {"volume_Å3_per_atom": 16.22, "density_g_per_cm3": 4.75, "formation_energy_eV_per_atom": -0.723, "band_gap_eV": 0.0, "magnetic_order": "none"}, "structure": {"cell": {"a": 3.926, "b": 20.947, "c": 3.943}, "sites": [["Y", "4i", 0, 0.1692, 0], ["Ni", "4j", 0, 0.3899, 0.5], ["Si", "4i", 0, 0.4438, 0], ["Si", "4j", 0, 0.0562, 0.5], ["Si", "4j", 0, 0.2822, 0.5]], "relaxed_in": "vdW-DF3-opt2", "starting_structure": "a calculated one from the Materials Project", "before_relaxation": {"space_group": "Cmmm", "cell": {"a": 3.916, "b": 20.938, "c": 3.96}, "sites": [["Y", "4i", 0, 0.1688, 0], ["Ni", "4j", 0, 0.3902, 0.5], ["Si", "4i", 0, 0.4438, 0], ["Si", "4j", 0, 0.0562, 0.5], ["Si", "4j", 0, 0.2825, 0.5]]}}, "notes_on_the_results": {"notes": ["Relaxed YNiSi₃: space group Cmmm, 10 atoms in the primitive cell, 16.22 Å³ per atom, 4.75 g/cm³", "Neighbours: Y has 10 Si (4 at 2.96, 2 at 3.07 and 4 at 3.08 Å) and 4 Ni at 3.04 Å. Ni has 5 Si (1 at 2.25, 2 at 2.26 and 2 at 2.27 Å) and 4 Y at 3.04 Å. Si1 has 2 Ni at 2.27 Å, 1 Si at 2.35 Å and 2 Y at 3.07 Å [4 more Si at 2.78 Å]. Si2 has 2 Ni at 2.26 Å, 1 Si at 2.36 Å and 2 Y at 3.08 Å [4 more Si at 2.78 Å]. Si3 has 1 Ni at 2.25 Å, 2 Si at 2.38 Å and 6 Y (4 at 2.96 and 2 at 3.08 Å). The shortest Y–Y distance is 3.91 Å and Ni–Ni 3.93 Å.", "Formation energy: −0.723 eV per atom, from hcp Y (space group P6_3/mmc), ferromagnetic fcc Ni (space group Fm-3m) and Si (space group Fd-3m).", "Magnetism: no moments. No lower state came from starting with parallel spins.", "Band gap (vdW-DF3-opt2): none, so it is a metal. The density of states at the Fermi level, averaged over about 0.1 eV, is 0.23 per eV per atom."]}, "run_times": {"this_calculation": ["VASP, vdW-DF3-opt2 single point, 5 runs (10 atoms): from 77 s (30 k-points, spin-polarised, light settings) to 3.7 min (160 k-points, spin-polarised, light settings) on 16 vCPUs, summing to 11 min.", "The learned potential PET-OMat, finite-difference Hessian to precondition DFT's relaxation, 2 runs (10 atoms): 11 to 12 s each on 4 vCPUs (AMD EPYC).", "VASP, vdW-DF3-opt2 relaxation, 2 runs (10 atoms): 5.4 min (160 k-points, 5 steps) and 8.8 min (280 k-points, 6 steps) on 16 vCPUs (AMD EPYC).", "VASP, vdW-DF3-opt2 single point with band energies (10 atoms, 280 k-points, bands at 150 k-points): 3.1 min on 16 vCPUs (AMD EPYC).", "Together these used 7.7 vCPU-hours."]}}